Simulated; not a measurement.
{"formula": "Tl4Dy3TmS8", "space_group": "R-3m", "property": "relaxed structure and formation energy", "method": {"name": "r²SCAN+rVV10", "program": "our DFT code"}, "notes": ["A learned potential took the relaxation's first steps, and DFT finished it. No distortion of lower symmetry was looked for, except any that an order of spins or orbitals brings, so the crystal may be unstable against one.", "The values with spin–orbit coupling rest on a further run, with no atom moved. All the others leave it out. In our tests on six compounds, our DFT code and VASP differed by 0.01 eV per atom on average in the coupling's effect on the formation energy.", "The hull is built from a list of measured and predicted phases of these elements, in the same method. Most of those were relaxed by a learned potential and then loosely by DFT, which in a few left the potential's cell as it was.", "A label such as Tl1 counts that element's sites, in the structure's order.", "Our list of phases has no other structure of this formula, so none was compared.", "Dy and Tm are calculated as trivalent, with their 4f electrons held in the core, so those moments and levels are left out. Their PAW files are pslibrary's, regenerated with an added f projector that was set by agreement with VASP.", "Holding 4f in the core leaves false steps in formation energy from one lanthanide to the next. The energy above the hull mostly cancels these steps. A frozen 4f shell overstates the lanthanides' contraction. In our r²SCAN tests against measured cells, insulators' volumes were typically 2% too large with Pr or Nd and 1 to 2% too small with Dy to Tm, against 0.5% too large with Y, La or Lu. Tm's empty 4f level may really lie below the conduction band, and narrow the gap.", "The gap in r²SCAN+rVV10 is typically 20 to 30% too narrow, by our tests.", "With spin–orbit coupling a gap in r²SCAN+rVV10 is usually too narrow, so it needn't be nearer the real one than the gap without.", "Its values with spin–orbit coupling are our DFT code's without it, plus the changes that VASP finds in r²SCAN, since our DFT code can't add it with our PAW files that hold 4f electrons in the core."], "caution": "Some of these results are doubtful; see the notes after them.", "structure": {"cell": {"a": 7.938, "c": 22.381}, "sites": [["Tl", "3a", 0, 0, 0], ["Tl", "9e", 0.5, 0, 0], ["Dy", "9d", 0.5, 0, 0.5], ["Tm", "3b", 0, 0, 0.5], ["S", "6c", 0, 0, 0.2334], ["S", "18h", 0.1651, 0.8349, 0.5663]], "relaxed_in": "r²SCAN+rVV10", "before_relaxation": {"source": "a calculated one from the Alexandria database", "space_group": "R-3m", "cell": {"a": 8.034, "c": 22.57}, "sites": [["Tl", "3a", 0, 0, 0], ["Tl", "9e", 0.5, 0, 0], ["Dy", "9d", 0.5, 0, 0.5], ["Tm", "3b", 0, 0, 0.5], ["S", "6c", 0, 0, 0.2327], ["S", "18h", 0.1652, 0.8348, 0.5656]]}}, "values": {"formation_energy_eV_per_atom": -1.739, "energy_above_hull_meV_per_atom": 1, "band_gap_eV": 1.64, "density_g_per_cm3": 7.06, "volume_Å3_per_atom": 25.45, "magnetic_order_without_4f_moments": "none", "formation_energy_with_spin_orbit_eV_per_atom": -1.703, "band_gap_with_spin_orbit_eV": 1.51, "dimensions_of_bonding": 3, "is_polar": false, "nearest_neighbours_Å": {"Tm–S": 2.71, "Dy–S": 2.74, "Tl–S": 3.2}, "neighbours": {"Tl1": "6 S at 3.23 Å [TlS₆ octahedron, angles 77 to 103°]", "Tl2": "6 S at 3.20 Å [TlS₆ octahedron, angles 76 to 104°]", "Dy": "6 S at 2.74 Å [DyS₆ octahedron, angles 86 to 94°]", "Tm": "6 S at 2.71 Å [TmS₆ octahedron]", "S1": "3 Dy at 2.74 Å and 3 Tl at 3.20 Å", "S2": "1 Tm at 2.71 Å, 2 Dy at 2.74 Å and 3 Tl (2 at 3.20 and 1 at 3.23 Å)"}, "shortest_distances_of_other_pairs_Å": {"Tl–Tl": 3.97, "Dy–Dy": 3.97, "Dy–Tm": 3.97}, "lowest_mixture_of_other_formulas": [{"formula": "TlDyS2", "space_group": "R-3m", "share_of_atoms": 0.75, "formation_energy_eV_per_atom": -1.739, "structure_is_from": "the Materials Project"}, {"formula": "TlTmS2", "space_group": "R-3m", "share_of_atoms": 0.25, "formation_energy_eV_per_atom": -1.743, "structure_is_from": "the Materials Project"}], "energy_above_that_mixture_meV_per_atom": 1}, "notes_on_the_results": {"notes": ["Through its 6 S, Tl1 shares edges with 6 Tl and 6 Dy, and corners with 6 Tm. Through its 6 S, Tl2 shares edges with 6 Tl, 4 Dy and 2 Tm, and corners with 6 Dy. Through its 6 S, Dy shares edges with 6 Tl, 4 Dy and 2 Tm, and corners with 6 Tl. Through its 6 S, Tm shares edges with 6 Tl and 6 Dy, and corners with 6 Tl.", "The formation energy is relative to hcp Tl, hcp Dy (taken without spin, though weak 5d moments would lower that metal by about 20 meV per atom in r²SCAN with 4f frozen), hcp Tm (taken without spin, though weak 5d moments would lower that metal by about 25 meV per atom in r²SCAN with 4f frozen) and orthorhombic S₈.", "No moments survive from a start with parallel spins.", "Whether the band gap is direct is left open, since the calculated cell is nearly 4 copies of a smaller one, whose bands it folds together.", "In VASP's r²SCAN, the gap with spin–orbit coupling is 1.56 eV, against 1.70 eV without it. Its band edges weren't searched for again with spin–orbit coupling, so its gap with that may be too wide."], "on_the_method": {"known_error": "On compounds with a large volume per atom in our tests, it missed measured formation enthalpies by 0.06 eV per atom and volumes by 1.7% on average. Its competing phases and elements may have used any of our builds. Put on one zero, their energies agreed within 0.13 meV per atom in nine of ten, but about one magnetic run in fifty ended in another state."}}, "run_times": {"relaxation_and_ground_state": ["The learned potential PET-OMat, first guess at the structure, which DFT may not use (16 atoms): 12 s on 4 vCPUs (Intel Xeon).", "Our DFT code, r²SCAN+rVV10 single point (16 atoms, 25 k-points, spin-polarised): 22 s on 4 vCPUs (Intel Xeon).", "Our DFT code, r²SCAN+rVV10 relaxation, 2 runs (16 atoms): 5 s (25 k-points, 5 steps) and 5 s (100 k-points, 2 steps) on 16 vCPUs (AMD EPYC).", "Our DFT code, r²SCAN+rVV10 single point with band energies (16 atoms, 25 k-points, bands at 38 k-points): 11 s on 16 vCPUs (Intel Xeon).", "Our DFT code, r²SCAN+rVV10 single point with band energies (16 atoms, 25 k-points, bands at 6 k-points): 21 s on 4 vCPUs (Intel Xeon)."]}}